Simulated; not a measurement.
{"formula": "Co3IrPt4", "space_group": "Pmma", "property": "magnetic ground state among collinear orders", "method": {"name": "r²SCAN", "program": "dft", "known_error": "On metals of V to Ni other than oxides and halides in our tests, it told rightly whether a magnet has a net moment or is an antiferromagnet in 82 of 96, made strong magnets' net moments 14% too large on average, and gave moments to 13 of 22 that have no magnetic order. Its competing phases and elements may have used any of our builds. Put on one zero, their energies agreed within 0.13 meV per atom in nine of ten, but about one magnetic run in fifty ended in another state."}, "notes": ["The moments are spins alone, and a site's is that within a sphere whose radius is about 0.4 of its atom's shortest bond.", "A label such as Co1 counts that element's sites, in the structure's order.", "The values with spin–orbit coupling rest on a further run, with no atom moved and the spins started along c. All the others leave it out.", "Moments that are too large can reverse the polarisation's sign, as they do in iron.", "r²SCAN puts the magnetic metals Cr, Fe and Co too low in energy beside many of their compounds, so one that has been made can seem unstable, most of all where that element is among its competing phases.", "In our tests r²SCAN made most magnetic metals' net moments too large, a few by over half. A weak moment can be several times too large, and even a large one may not be real."], "caution": "Some of these results are doubtful; see the notes after them.", "structure": {"cell": {"a": 8.809, "b": 5.357, "c": 4.695}, "sites": [["Co", "2a", 0, 0, 0], ["Co", "2e", 0.25, 0, 0.3282], ["Co", "2f", 0.25, 0.5, 0.3206], ["Ir", "2b", 0, 0.5, 0], ["Pt", "4h", 0, 0.2472, 0.5], ["Pt", "4k", 0.25, 0.2502, 0.8348]], "relaxed_in": "r²SCAN", "starting_structure": "a calculated one from the Alexandria database"}, "values": {"magnetic_order": "ferromagnetic", "kind_of_order_is_decided_in_this_method": true, "net_moment_μB_per_formula_unit": 8.12, "magnetisation_T": 0.85, "site_moments_μB": {"Co1": 2.18, "Co2": 2.24, "Co3": 2.26, "Ir": 0.56, "Pt1": 0.32, "Pt2": 0.33}, "spin_polarisation_at_fermi_level_percent": -37, "with_spin_orbit": {"sizes_of_spin_moments_μB": {"Co": 2.22, "Ir": 0.5, "Pt": 0.32}, "net_spin_moment_μB_per_formula_unit": 8.02}, "without_it_on_the_same_k_points": {"sizes_of_spin_moments_μB": {"Co": 2.24, "Ir": 0.51, "Pt": 0.32}, "net_spin_moment_μB_per_formula_unit": 8.09}, "list_of_orders": [{"order": "parallel spins", "energy_meV_per_magnetic_atom": 0}, {"order": "spins opposed in half of the Co2–Co3 pairs at 2.68 Å, none of the Co1–Co2 pairs at 2.69 Å, none at 3.85 Å and all of the Co3–Co3 pairs at 4.72 Å", "energy_meV_per_magnetic_atom": 74}, {"order": "spins opposed in none of the Co2–Co3 pairs at 2.68 Å, none of the Co1–Co2 pairs at 2.69 Å, all at 3.85 Å and all of the Co3–Co3 pairs at 4.72 Å", "energy_meV_per_magnetic_atom": 76}, {"order": "spins opposed in all of the Co2–Co3 pairs at 2.68 Å, none of the Co1–Co2 pairs at 2.69 Å, none at 3.85 Å and none of the Co3–Co3 pairs at 4.72 Å", "energy_meV_per_magnetic_atom": 95}]}, "ground_state": {"method": "r²SCAN", "program": "dft", "energy_above_hull_meV_per_atom": 57}, "notes_on_the_results": {"notes": ["By their coarse meshes of k-points, the list's energies can be several meV off.", "The polarisation is averaged over about 0.1 eV, and is negative since it favours the minority spin.", "This is the lowest state found from 26 collinear starts. The list's distances and energies, per Co, are from rougher runs with fewer k-points, on the structure relaxed from parallel spins. With the two compared states relaxed and with the full k-points, the best other state lies 65 meV per Co higher. The list leaves out further states, from +78 up."]}}